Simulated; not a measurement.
{"material": "amorphous Ti₅₉Nb₂₈Si₁₃ oxide", "family": "optical oxide films and glasses", "design": {"base": "Ti", "second": "Si", "second_percent": 13, "third": "Nb", "third_percent": 28, "fourth": null, "fourth_percent": 0}, "nominal_atomic_percent": {"Nb": 8.92, "O": 68.15, "Si": 4.14, "Ti": 18.79}, "method": "One cell of this glass, which learned potentials quenched from the melt and DFT then relaxed. One cell's values scatter about the glass's. Springs kept the hot anions from pairing. So fast a quench leaves more disorder than a real glass has, and the composition may really crystallise or unmix. VASP then calculated the cells in r²SCAN+rVV10 at one k-point, without spin. A cell counts as relaxed if no force is over 0.15 eV/Å. A learned potential proposes how the ions follow a strain or a field, and directions in which it slides are pinned. That can leave one cell's modulus a fifth too high. The moduli are Voigt's averages, an upper bound. Neighbours are counted within 1.32 times the cation's usual distance to its three nearest anions, and their means are over the cations. The mean bond length averages each kind of bond's median. The formation energy is from the elements' crystals and molecules, whose runs had their own cutoff and k-meshes, with no correction. The electrons' responses are plain r²SCAN's. The spectrum is of independent electrons on a finer mesh, with the empty bands raised by HSE06's shift. Tauc's line is fitted where α is 30,000 to 200,000 per cm, and no gap is given where it ends well below the cells' lowest transitions. The index is at 633 nm, from ε∞ in a finite field, with that spectrum's dispersion.", "check_against_measurements": {"summary": "Against measurements on dense films and bulk glasses of oxides and oxynitrides, this method's mean error, and its root-mean-square error in a change, were: density 1% low and 5% (45 cases); Young's modulus 18% low and 21% (29 cases); index 1% high and 3% (34 cases); dielectric constant κ 3% low and 37% (76 cases); Tauc gap 13% low and 23% (31 cases, and 1 with no value). Over amorphous materials of all sorts, they were 1% high and 2% for 50 bond lengths, and 1% high and 13% for 53 coordination numbers. No formation energy or thermal conductivity was compared.", "properties": {"density": {"bar": "met", "least_change_taken_as_resolved": "12%"}, "Young's modulus": {"bar": "missed, with an error in a change of 21% (23% among films), against a bar of 11% and 64% for predicting no change", "least_change_taken_as_resolved": "26%"}, "refractive index": {"bar": "missed, with an error in a change of 4.1% among films, against a bar of 3.5% and 19% for predicting no change", "least_change_taken_as_resolved": "7%"}, "dielectric constant κ": {"bar": "missed, with an error in a change of 37% (45% among films), against a bar of 15% and 90% for predicting no change", "least_change_taken_as_resolved": "57%"}, "Tauc gap": {"bar": "missed, with an error in a change of 23%, against a bar of 9% and 39% for predicting no change", "least_change_taken_as_resolved": "26%"}, "mean bond length": {"bar": "missed, with an error in a change of 2.7% among films, against a bar of 2% and 22% for predicting no change", "least_change_taken_as_resolved": "4%"}, "mean coordination number": {"bar": "missed, with an error in a change of 13% (15% among films), against a bar of 10% and 69% for predicting no change", "least_change_taken_as_resolved": "17%"}}}, "atoms_in_the_cell": {"Nb": 8, "O": 68, "Si": 5, "Ti": 19}, "density_g_per_cm3": 3.901, "youngs_modulus_gpa": 98.285, "mean_coordination": 5.344, "mean_bond_length_angstrom": 1.91, "formation_energy_ev_per_atom": -3.104, "bulk_modulus_gpa": 85.64, "shear_modulus_gpa": 37.55, "failures": [], "structure_from_the_learned_potential": {"cubic_cell_side_angstrom": 10.708, "positions_angstrom": {"Nb": [[4.012, 7.026, 0.788], [7.454, 8.891, 6.869], [7.668, 3.936, 8.862], [0.584, 5.968, 0.442], [10.691, 2.991, 5.652], [4.25, 10.17, 1.764], [10.688, 8.924, 9.148], [6.756, 9.99, 9.988]], "O": [[3.433, 8.352, 2.135], [7.823, 4.708, 7.173], [8.079, 5.648, 9.646], [2.681, 2.022, 3.957], [5.87, 9.208, 2.996], [4.265, 5.143, 0.953], [8.929, 9.546, 5.605], [5.259, 6.537, 2.602], [6.123, 8.733, 8.358], [7.79, 0.188, 0.536], [0.236, 0.861, 4.892], [7.245, 1.123, 3.826], [7.744, 10.496, 8.411], [6.249, 9.354, 5.429], [10.325, 7.17, 5.327], [3.642, 2.92, 10.406], [9.927, 7.769, 2.204], [2.786, 0.27, 0.938], [3.74, 8.854, 7.525], [7.491, 7.152, 6.52], [6.128, 3.865, 2.589], [7.016, 3.387, 5.225], [6.45, 2.558, 7.767], [6.122, 3.808, 9.84], [1.168, 2.083, 10.145], [9.285, 8.448, 7.876], [4.707, 6.167, 7.535], [5.168, 0.896, 2.443], [10.642, 10.536, 7.306], [5.333, 1.361, 5.629], [3.804, 2.032, 7.971], [8.743, 2.458, 9.548], [5.69, 6.799, 10.171], [5.147, 9.149, 0.382], [1.588, 9.129, 5.487], [2.271, 5.879, 6.106], [1.719, 2.901, 6.347], [2.727, 0.463, 6.151], [10.602, 0.736, 1.337], [9.974, 0.137, 9.654], [4.23, 3.916, 5.983], [1.74, 10.138, 9.093], [7.979, 1.075, 6.284], [1.422, 4.585, 10.183], [7.717, 7.188, 3.979], [8.46, 2.625, 1.688], [9.151, 10.244, 3.102], [2.121, 6.532, 1.222], [10.555, 7.123, 9.881], [9.91, 2.475, 7.256], [3.671, 10.182, 3.839], [4.101, 7.509, 4.82], [7.544, 6.371, 1.321], [8.402, 4.847, 3.745], [1.05, 8.22, 7.709], [10.175, 4.744, 5.82], [5.88, 5.785, 5.028], [1.288, 9.72, 3.131], [7.809, 8.332, 10.342], [0.525, 9.218, 0.366], [5.5, 0.745, 9.883], [1.629, 6.897, 3.702], [9.324, 2.459, 4.281], [1.133, 4.117, 4.034], [3.669, 4.467, 3.382], [3.282, 7.451, 9.831], [1.977, 3.273, 1.688], [10.097, 5.257, 1.635]], "Si": [[4.936, 4.913, 2.437], [2.384, 3.461, 3.23], [2.118, 3.23, 0.066], [6.702, 2.117, 6.212], [7.303, 6.801, 10.489]], "Ti": [[9.363, 0.877, 7.984], [5.717, 0.126, 4.127], [4.64, 7.594, 8.575], [4.976, 2.376, 9.304], [8.783, 6.395, 2.576], [7.58, 5.388, 5.444], [0.901, 5.804, 5.015], [1.932, 0.333, 4.449], [5.971, 7.703, 4.035], [3.454, 2.296, 6.271], [7.692, 3.122, 3.307], [8.996, 0.553, 4.545], [10.474, 8.653, 6.223], [10.511, 9.512, 2.128], [1.226, 0.353, 10.678], [2.659, 8.291, 3.967], [9.09, 1.469, 0.489], [2.27, 9.738, 7.303], [4.123, 5.696, 5.896]]}}, "structure_relaxed_by_dft": {"cubic_cell_side_angstrom": 10.704, "positions_angstrom": {"Nb": [[3.993, 6.998, 0.798], [7.461, 8.884, 6.869], [7.656, 3.898, 8.886], [0.517, 6.045, 0.551], [10.676, 3.0, 5.657], [4.268, 10.164, 1.729], [10.695, 8.892, 9.15], [6.767, 9.985, 9.988]], "O": [[3.431, 8.38, 2.123], [7.826, 4.688, 7.193], [8.056, 5.625, 9.635], [2.73, 2.05, 4.014], [5.838, 9.233, 2.977], [4.272, 5.116, 0.969], [8.938, 9.564, 5.618], [5.252, 6.562, 2.596], [6.144, 8.722, 8.353], [7.819, 0.177, 0.539], [0.233, 0.886, 4.848], [7.242, 1.117, 3.796], [7.748, 10.506, 8.402], [6.25, 9.334, 5.408], [10.309, 7.198, 5.295], [3.543, 2.943, 10.316], [10.022, 7.667, 2.03], [2.794, 0.29, 0.932], [3.751, 8.868, 7.514], [7.508, 7.154, 6.452], [6.129, 3.874, 2.608], [7.004, 3.38, 5.231], [6.456, 2.543, 7.774], [6.101, 3.786, 9.852], [1.04, 2.11, 10.237], [9.278, 8.469, 7.862], [4.71, 6.192, 7.504], [5.147, 0.916, 2.438], [10.691, 10.557, 7.276], [5.325, 1.356, 5.618], [3.832, 1.938, 7.94], [8.739, 2.437, 9.564], [5.674, 6.783, 10.167], [5.17, 9.161, 0.35], [1.605, 9.131, 5.467], [2.281, 5.876, 6.07], [1.704, 2.896, 6.367], [2.704, 0.466, 6.133], [10.586, 0.666, 1.36], [9.98, 0.106, 9.637], [4.247, 3.913, 6.017], [1.763, 10.142, 9.091], [7.967, 1.06, 6.252], [1.331, 4.636, 10.28], [7.739, 7.311, 3.849], [8.476, 2.605, 1.703], [9.145, 10.144, 3.124], [2.14, 6.526, 1.253], [10.524, 7.118, 9.871], [9.855, 2.48, 7.247], [3.658, 10.201, 3.837], [4.101, 7.517, 4.809], [7.538, 6.312, 1.322], [8.383, 4.86, 3.764], [1.058, 8.225, 7.685], [10.155, 4.761, 5.809], [5.912, 5.809, 5.008], [1.277, 9.701, 3.123], [7.8, 8.314, 10.351], [0.562, 9.216, 0.352], [5.508, 0.762, 9.915], [1.61, 6.901, 3.681], [9.3, 2.46, 4.292], [1.131, 4.114, 4.048], [3.678, 4.51, 3.435], [3.281, 7.469, 9.827], [2.03, 3.252, 1.725], [10.08, 5.175, 1.69]], "Si": [[4.942, 4.934, 2.46], [2.412, 3.474, 3.266], [2.045, 3.262, 0.096], [6.687, 2.105, 6.215], [7.284, 6.777, 10.493]], "Ti": [[9.376, 0.854, 7.97], [5.685, 0.13, 4.1], [4.629, 7.602, 8.573], [4.941, 2.368, 9.31], [8.782, 6.387, 2.575], [7.6, 5.322, 5.492], [0.897, 5.817, 4.999], [1.933, 0.334, 4.434], [5.998, 7.733, 4.053], [3.45, 2.292, 6.258], [7.69, 3.114, 3.299], [8.977, 0.546, 4.531], [10.488, 8.671, 6.207], [10.503, 9.48, 2.12], [1.242, 0.344, 10.67], [2.671, 8.285, 3.951], [9.119, 1.456, 0.497], [2.271, 9.752, 7.305], [4.146, 5.695, 5.866]]}}, "run_times": ["melt and quench on the learned potential PET-MAD-S 1.6 (with VASP's single points, to correct its pressure), 6 runs (97 to 104 atoms): 7,114 to 7,956 s each on 4 vCPUs (AMD EPYC).", "r²SCAN+rVV10 relaxation in VASP, 6 runs (97 to 104 atoms): 710 to 3,154 s each on 16 vCPUs (AMD EPYC, Intel Xeon).", "r²SCAN response to a field in VASP, 4 runs (97 to 104 atoms): 1,339 to 4,470 s each on 16 vCPUs (AMD EPYC, Intel Xeon).", "r²SCAN+rVV10 force constants in VASP, 4 runs (97 to 104 atoms): 708 to 1,472 s each on 16 vCPUs (AMD EPYC, Intel Xeon).", "r²SCAN+rVV10 elastic constants in VASP, 6 runs (97 to 104 atoms): 1,311 to 2,344 s each on 16 vCPUs (AMD EPYC, Intel Xeon).", "HSE06 levels in VASP, 4 runs (97 to 104 atoms): 151 to 317 s each on 16 vCPUs (AMD EPYC, Intel Xeon).", "r²SCAN optical spectrum in VASP, 4 runs (97 to 104 atoms): 999 to 1,279 s each on 16 vCPUs (AMD EPYC).", "r²SCAN response to a field in VASP (again, by damped steps, as the Born charges had missed their sum rule) (97 atoms): 4,048 s on 16 vCPUs (AMD EPYC)."]}